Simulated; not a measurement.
{"formula": "FeRh4PdGa2", "space_group": "P4/mmm", "property": "orbital make-up of the electronic states", "method": {"name": "r²SCAN, with Löwdin's projections of the states", "program": "our DFT code", "known_error": "In our tests on 61 crystals, our DFT code and VASP agreed within 0.05 eV on a centre and 1 point on a share nine times in ten, but another choice of orbitals often changes a share by 10 to 60% of itself, and typically moves a centre by 0.1 eV, or by 0.3 for an early metal's d and 0.7 for a metal's p."}, "notes": ["Our DFT code projects the states on free atoms' orbitals, made orthogonal by Löwdin's method, and our own script averages over energy, so counts and shares are approximate.", "A shell's centre is the mean energy of the middle 80% of its filled states, over all its element's atoms, and its marks are the means around their 10% and 90% points. Its count includes its share of the bonds, so a formally empty shell has one too.", "Energies are from the Fermi level, and states are counted down to −12 eV, or −17 for Ga 4s and Ga 4p. A shell may have gaps between its marks, so its centre is a mean and needn't be a level. Weight in a distant band can pull a mark far out, and the centre too.", "Densities of states are of both spins, and are converged to about 5%, except beside narrow peaks and in dips. Those at the Fermi level are averaged over about 0.1 eV, so beside a steep edge they take in its tail.", "The rest of the states lies in shells that aren't named, such as most elements' outer s, or in no orbital, as between the atoms. Most metals' empty p shells aren't projected on, so their neighbours' counts and shares take in part of that weight.", "The remaining notes are on the crystal's structure and ground state.", "r²SCAN puts the magnetic metals Cr, Fe and Co too low in energy beside many of their compounds, so one that has been made can seem unstable, most of all where that element is among its competing phases.", "r²SCAN can give a metal moments that are too large, or that the real one lacks, and can choose the wrong order."], "structure": {"cell": {"a": 4.209, "c": 6.227}, "sites": [["Fe", "1a", 0, 0, 0], ["Rh", "4i", 0, 0.5, 0.2354], ["Pd", "1d", 0.5, 0.5, 0.5], ["Ga", "1b", 0, 0, 0.5], ["Ga", "1c", 0.5, 0.5, 0]], "relaxed_in": "r²SCAN", "starting_structure": "a calculated one from the Open Quantum Materials Database"}, "values": {"filled_shells": {"Fe 3d": {"electrons_per_atom": 6.4, "centre_eV": -4.01, "lower_mark_eV": -5.6, "upper_mark_eV": -1.6}, "Rh 4d": {"electrons_per_atom": 8.4, "centre_eV": -2.76, "lower_mark_eV": -5.1, "upper_mark_eV": -0.9}, "Pd 4d": {"electrons_per_atom": 9.2, "centre_eV": -3.06, "lower_mark_eV": -5.0, "upper_mark_eV": -0.8}, "Ga 4s": {"electrons_per_atom": 1.2, "centre_eV": -7.28, "lower_mark_eV": -8.9, "upper_mark_eV": -2.1}, "Ga 4p": {"electrons_per_atom": 2.2, "centre_eV": -4.01, "lower_mark_eV": -6.1, "upper_mark_eV": -1.2}}, "states_at_the_fermi_level_per_eV_per_atom": 0.4, "mean_states_per_eV_per_atom_in_ranges_from_the_fermi_level": {"−1.5 to 0 eV": 0.96, "−0.3 to 0 eV": 0.39, "0 to 0.3 eV": 0.61, "0 to 1.5 eV": 0.67}, "shares_at_the_fermi_level_percent": {"Rh 4d": 62, "Pd 4d": 21, "Ga 4p": 7, "Fe 3d": 5, "Ga 4s": 1, "the rest": 5}, "states_at_the_fermi_level_per_eV_per_atom_of_its_element": {"Fe 3d": 0.17, "Rh 4d": 0.49, "Pd 4d": 0.66, "Ga 4s": 0.018, "Ga 4p": 0.11}}, "ground_state": {"method": "r²SCAN", "program": "our DFT code", "energy_above_hull_meV_per_atom": 53, "magnetic_order": "ferromagnetic"}, "notes_on_the_results": {"notes": ["Within 1.5 eV of the Fermi level the density of states, per eV and atom and averaged over about 0.1 eV, is highest (1.55) at −1.40 eV. Within 1.5 eV of the Fermi level it is lowest (0.38) at −0.10 eV."]}, "run_times": {"this_property": ["Our DFT code, r²SCAN single point with density of states (8 atoms, 486 k-points, 2,816-point k-mesh for the density of states, spin-polarised): 40 s on 16 vCPUs (AMD EPYC)."]}}